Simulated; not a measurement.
{"formula": "Na2Mg(CO3)2", "space_group": "R-3", "property": "a first look at the mean thermal expansion and, from orthorhombic up, each axis's", "method": {"name": "quasi-harmonic phonons in a learned potential, starting from the crystal as relaxed in r²SCAN", "program": "the learned potential PET-OMAD", "settings": {"potential": "PET-OMAD"}, "run_in": "PET-OMAD", "in_general": "The potential, not DFT, relaxes the crystal, whose phonons are calculated with it pulled and pushed. Grüneisen's relation gives the expansion, at the volume of 0 K. A potential's phonons can change erratically with strain. Which axis expands most is often wrong. The potential gives the forces and stresses. Our own scripts relax the crystal and take its compliance and force constants by finite differences, phonopy interpolates those, and the scripts sum over the modes.", "caveats": ["In our test PET-OMAD ranked the axes rightly for only 11 of 22 crystals. It leaves out electrons, spins, defects, melting and other changes of phase, and any anharmonicity beyond the modes' shift with strain."]}, "structure": {"cell": {"a": 4.929, "c": 16.25}, "sites": [["Na", "6c", 0, 0, 0.1979], ["Mg", "3a", 0, 0, 0], ["C", "6c", 0, 0, 0.4097], ["O", "18f", 0.0432, 0.451, 0.2556]], "relaxed_in": "r²SCAN", "starting_structure": "a measured one from the Crystallography Open Database"}, "values": {"mean_linear_thermal_expansion_at_300_K_by_a_learned_potential_in_10⁻⁶/K": null, "mean_linear_thermal_expansion_from_300_to_1000_K_by_a_learned_potential_in_10⁻⁶/K": null, "mean_Grüneisen_parameter_at_300_K_by_a_learned_potential": null, "thermal_pressure_coefficient_at_300_K_by_a_learned_potential_in_MPa/K": null, "Reuss_bulk_modulus_at_300_K_by_a_learned_potential_in_GPa": null, "heat_capacity_at_constant_pressure_at_300_K_by_a_learned_potential_in_J/(K·mol_of_atoms)": null, "thermal_expansion_along_a_at_300_K_by_a_learned_potential_in_10⁻⁶/K": null, "thermal_expansion_along_b_at_300_K_by_a_learned_potential_in_10⁻⁶/K": null, "thermal_expansion_along_c_at_300_K_by_a_learned_potential_in_10⁻⁶/K": null}, "notes_on_the_results": {"notes": ["Thermal expansion, quasi-harmonic to first order, in the learned potential PET-OMAD, which learned PBEsol. The potential itself relaxed the crystal, to 10.49 Å³ per atom, and every value here is for that structure, which DFT didn't relax. The expansion isn't settled, since some modes change so steeply with strain that the approximation fails by 300 K, as it does near a soft mode or in a very anharmonic crystal. Taken at face value it gives a mean linear coefficient of 18.2 × 10⁻⁶/K. The numbers that follow may be far off, and aren't counted as results. The phonons are on a dense mesh, with the crystal pulled and pushed a little. The axes are those of its cell in R-3, with a = 4.95 and c = 16.33 Å. The values along them are very unsure: the length of our pulls alone can part two equivalent directions by 10 × 10⁻⁶/K, as it did when hcp Zr was treated as orthorhombic. In our test PET-OMAD ranked the axes rightly for only 11 of 22 crystals. It leaves out electrons, spins, defects, melting and other changes of phase, and any anharmonicity beyond the modes' shift with strain.", "At 300 K the mean linear coefficient is 18.2 × 10⁻⁶/K: 15.7 across c and 23.4 along c. That is for the cell about which the crystal was pulled, since its energy at 0 K has no minimum near enough to be trusted."]}, "run_times": {"this_calculation": ["The learned potential PET-OMAD, relaxation (11 atoms): 7 s on 4 vCPUs (Intel Xeon).", "The learned potential PET-OMAD, relaxation, and quasi-harmonic phonons in supercells (11-atom unit cell): 47 s on 4 vCPUs (Intel Xeon).", "Together these used 3.6 vCPU-minutes."]}}